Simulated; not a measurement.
{"formula": "Ba5InAl5", "space_group": "P-6m2", "property": "relaxed structure and formation energy", "method": {"name": "r²SCAN", "program": "dft", "known_error": "On alloys and other crystals with few anions or none in our tests, it missed measured formation enthalpies by 0.05 eV per atom and volumes by 1.5% on average. Its competing phases and elements may have used one too. Put on one zero, their energies agreed within 0.13 meV per atom in nine of ten, but about one magnetic run in fifty ended in another state."}, "notes": ["A learned potential took the relaxation's first steps, and DFT finished it. No distortion of lower symmetry was looked for, except any that an order of spins or orbitals brings, so the crystal may be unstable against one.", "The hull is built from a list of measured and predicted phases of these elements, in the same method. Most of those were relaxed by a learned potential and then loosely by DFT, which in a few left the potential's cell as it was.", "The states at the Fermi level are averaged over about 0.1 eV.", "A label such as Ba1 counts that element's sites, in the structure's order.", "The formation energy is relative to bcc Ba, tetragonal In and fcc Al.", "Our list of phases has no other structure of this formula, so none was compared.", "r²SCAN can give a metal moments that are too large, or that the real one lacks, and can choose the wrong order."], "caution": "Some of these results are doubtful; see the notes after them.", "values": {"formation_energy_eV_per_atom": -0.355, "energy_above_hull_meV_per_atom": 0, "cohesive_energy_eV_per_atom": 3.13, "band_gap_eV": 0.0, "states_at_fermi_level_per_eV_per_atom": 0.53, "unenhanced_sommerfeld_coefficient_mJ_per_K2_per_mol_of_atoms": 1.25, "density_g_per_cm3": 4.28, "volume_Å3_per_atom": 33.06, "magnetic_order": "ferromagnetic", "kind_of_order_is_decided_in_this_method": false, "net_moment_μB_per_formula_unit": 0.86, "dimensions_of_bonding": 3, "is_polar": false, "nearest_neighbours_Å": {"Al–Al": 2.72, "Ba–Al": 3.51, "Ba–In": 3.51}, "neighbours": {"Ba1": "3 In at 3.51 Å, 2 Al at 3.71 Å and 6 Ba at 4.22 Å", "Ba2": "9 Al (3 at 3.51 and 6 at 3.59 Å), 1 In at 3.78 Å and 4 Ba (3 at 3.79 and 1 at 3.82 Å)", "Ba3": "6 Al (3 at 3.72 and 3 at 3.76 Å), 7 Ba (3 at 3.79, 3 at 4.22 and 1 at 4.70 Å) and 3 In at 4.22 Å", "In": "11 Ba (3 at 3.51, 2 at 3.78 and 6 at 4.22 Å)", "Al1": "3 Al at 2.72 Å and 7 Ba (3 at 3.51, 1 at 3.71 and 3 at 3.76 Å)", "Al2": "6 Al (2 at 2.72, 2 at 2.85 and 2 at 3.23 Å) and 6 Ba (4 at 3.59 and 2 at 3.72 Å) [distorted icosahedron]"}, "lowest_mixture_of_other_formulas": [{"formula": "Ba4Al5", "space_group": "P6_3/mmc", "share_of_atoms": 0.818, "formation_energy_eV_per_atom": -0.292, "structure_is_from": "the Materials Project"}, {"formula": "BaIn", "space_group": "Cmcm", "share_of_atoms": 0.182, "formation_energy_eV_per_atom": -0.579, "structure_is_from": "the Materials Project"}], "energy_above_that_mixture_meV_per_atom": -11}, "structure": {"cell": {"a": 6.073, "c": 11.383}, "sites": [["Ba", "1a", 0, 0, 0], ["Ba", "2h", "1/3", "2/3", 0.3321], ["Ba", "2i", "2/3", "1/3", 0.2066], ["In", "1c", "1/3", "2/3", 0], ["Al", "2g", 0, 0, 0.326], ["Al", "3k", 0.8229, 0.1771, 0.5]], "relaxed_in": "r²SCAN", "before_relaxation": {"source": "a calculated one, made by putting other elements into a structure from the Materials Project or the Crystallography Open Database and relaxing it with the learned potential PET-OMat", "space_group": "P-6m2", "cell": {"a": 6.106, "c": 11.322}, "sites": [["Ba", "1a", 0, 0, 0], ["Ba", "2h", "1/3", "2/3", 0.3312], ["Ba", "2i", "2/3", "1/3", 0.2057], ["In", "1c", "1/3", "2/3", 0], ["Al", "2g", 0, 0, 0.3247], ["Al", "3k", 0.8216, 0.1784, 0.5]]}}, "notes_on_the_results": {"notes": ["The relaxed crystal is itself among the listed phases, one from OQMD.", "The magnetic order is undecided, since the lowest states are too close to rank with confidence."]}, "run_times": {"relaxation_and_ground_state": ["The learned potential PET-MAD, first guess at the structure, which DFT may not use (11 atoms): 14 s on 4 vCPUs (AMD EPYC).", "r²SCAN single point, 4 runs (11 atoms): from 10 s (108 k-points, light settings) to 42 s (32 k-points, spin-polarised) on 4 vCPUs (AMD EPYC), summing to 93 s.", "r²SCAN single point, 6 runs (spin-polarised): from 15 s to 48 s (both of those: 22 atoms, 72 k-points, light settings) on 16 vCPUs (AMD EPYC), summing to 2.9 min.", "r²SCAN relaxation (11 atoms, 144 k-points, spin-polarised, 5 steps): 30 s on 16 vCPUs (AMD EPYC).", "r²SCAN single point with band energies (11 atoms, 384 k-points, bands at 84 k-points, spin-polarised): 31 s on 16 vCPUs (AMD EPYC).", "Together these used 70 vCPU-minutes."]}}